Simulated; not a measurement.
{"formula": "Si2ON2", "space_group": "Cmc2_1", "property": "point defect", "of": {"defect": "P on N's site"}, "method": {"name": "r²SCAN supercell at one k-point, searched from several starting structures in PBEsol, corrected for its size, and set against HSE06's band edges, with the energies of the states that are stable or nearly so from a larger supercell of 160 atoms", "program": "VASP 6.6.1, with our DFT code for the band edges and the permittivity, and pydefect 0.10.1 for the correction", "known_error": "This sort of defect wasn't checked systematically, but donors' levels deeper than 0.1 eV were 0.4 eV from measured ones on average, and anion vacancies' 0.6 eV; formation energies were 0.5 eV off for Schottky and Frenkel pairs, nearly all in halides, and a like calculation of neutral oxygen vacancies was 0.8 eV off; those tests had no larger supercell."}, "notes": ["Charges from +2 to −4 were calculated, in a supercell of 80 atoms whose images lie 10.5 Å apart. There, at one mean-value k-point, away from Γ, VASP relaxed 39 defect structures with PBEsol, and then, with r²SCAN, the best at each charge that the defect held. A relaxation stops, often at its first step in the second functional, once it is predicted to gain under 4 meV more in the first or 8 meV in the second, and that gain is counted. One that runs out of steps may have up to 50 meV left. The size correction (after Kumagai and Oba) uses a static permittivity of 5.3 to 6.4 by axis.", "The remaining notes are on the crystal's structure and ground state.", "The gap in r²SCAN is typically 20 to 30% too narrow, by our tests."], "caution": "Some of these results are doubtful; see the notes after them.", "values": {"host_band_gap_eV": 6.61, "stable_charges": [1, 0, -2], "further_charges_may_be_stable": true, "transition_levels": [{"charges": "+1/0", "above_valence_band_eV": 0.92, "below_conduction_band_eV": 5.69}, {"charges": "0/-2", "above_valence_band_eV": 5.79, "below_conduction_band_eV": 0.82}], "formation_energy_with_fermi_level_at_valence_band_top_eV": {"+2": 1.43, "+1": 1.27, "0": 2.18, "-1": 8.34, "-2": 13.76}, "formation_energy_with_fermi_level_in_mid_gap_eV": 2.18, "growth_for_these_energies": {"favours_the_defect": "most", "chemical_potentials_from_elements_at_0_K_eV": {"P": -0.11, "N": -2.12}, "in_equilibrium_with": ["solid SiO₂ from the Materials Project", "solid SiP from the Materials Project", "solid SiP₂ from the Materials Project"]}, "unpaired_electrons": {"+1": 1, "0": 0, "-2": 0}, "capture_of_a_carrier": {"charge_before": -2, "captures": "hole", "zero_phonon_line_eV": 5.42, "relaxation_energy_eV": 2.75, "mean_phonon_energy_meV": null, "huang_rhys_factor": null, "classical_barrier_to_nonradiative_capture_eV": null, "emission_peak_if_radiative_eV": 2.67, "emission_width_at_300_K_eV": 0.94}}, "structure": {"cell": {"a": 8.885, "b": 5.501, "c": 4.856}, "sites": [["Si", "8b", 0.1768, 0.1506, 0], ["O", "4a", 0, 0.2108, 0.0513], ["N", "8b", 0.2183, 0.1241, 0.6552]], "relaxed_in": "r²SCAN", "starting_structure": "a measured one from the Crystallography Open Database"}, "ground_state": {"method": "r²SCAN", "program": "our DFT code", "energy_above_hull_meV_per_atom": 0, "magnetic_order": "none"}, "notes_on_the_results": {"notes": ["Aligned by the mean electrostatic potential, HSE06's valence-band top lies 0.71 eV below r²SCAN's, and its conduction-band bottom 0.27 eV above r²SCAN's, whose gap is 5.63 eV with the supercell's settings. Unless it is said below, a deep level stays put while those edges move, so its depth changes by that edge's shift.", "With r²SCAN, VASP also relaxed the states that are stable or nearly so in a larger supercell, of 160 atoms whose images lie 13.2 Å apart, and corrected them likewise. That changed their energies by −0.18 eV at +2, −0.09 eV at +1, −0.03 eV at 0, +0.02 eV at −1, +0.12 eV at −2 and +0.09 eV at −3. The results include those changes, while the structures, the relaxation that follows a capture and any other state's energy are the first cell's. Counting from the valence-band top, the first cell alone gave (+1/0) at 0.86 eV; (0/−2) at 5.71 eV; (−2/−3) at 6.44 eV. Not all of that is settled.", "The level (0/−2) takes more than one electron at once (negative U), and there the charge −1 lies 0.37 eV higher.", "At a charge of 0, it has 3 Si at 2.11 to 2.15 Å, where N had 3 Si at 1.72 Å, and lies 0.9 Å off the site. At a charge of +1, with one unpaired electron and 64% of the atoms' spin on one P, it has 3 Si at 2.13 to 2.18 Å, where N had 3 Si at 1.72 Å, and lies 0.7 Å off the site. At a charge of −2, it has 2 Si at 2.10 to 2.21 Å, where N had 3 Si at 1.72 Å (of which 2 Si are now 3.02 to 3.04 Å away), and lies 2.3 Å off the site, and one O atom has moved 2.0 Å away from the defect's site. At a charge of −3, with one unpaired electron and 69% of the atoms' spin on two Si and one N, it has 2 Si at 2.10 to 2.18 Å, where N had 3 Si at 1.72 Å (of which 2 Si are now 2.99 to 3.08 Å away), and lies 2.3 Å off the site, and one O atom has moved 2.0 Å away from the defect's site.", "At a charge of +2 it or the atoms near it can rearrange, but the best such structure that was found misses being stable by 0.17 eV where it comes nearest: it has 1 N at 2.00 Å and 2 Si at 2.21 Å, where N had 3 Si at 1.72 Å (of which 1 Si is now 2.80 Å away), and lies 1.3 Å off the site.", "At a charge of −2 the defect can capture a hole from the valence-band top, which frees 5.42 eV. The atoms then rearrange, by 21.7 amu^½ Å in mass-weighted distance, and give 2.75 eV to phonons, so the emission peaks at 2.67 eV. Of that relaxation, 0.12 eV is the correction for the cell's size, mostly for the ions' polarisation beyond it. The motion and its forces are only those within the cell. An atom moves by 1.5 Å or more, so that distance is too long if a like site lies nearer. By the forces that set off that motion, the phonons' mean energy is 31 meV, and so the Huang–Rhys factor is 88. That makes the band 0.69 eV wide at half its height in the cold, and 0.94 eV at 300 K. The two states' parabolas cross 0.65 eV up, which is the classical barrier to capture without light. Any error in HSE06's gap passes into these energies. This capture is at the level (−1/−2), 5.42 eV above the valence-band top and 1.19 eV below the conduction-band bottom. That isn't among the levels above, since the state at a charge of −1 misses being stable by 0.37 eV where it comes nearest. In that state, with one unpaired electron and 77% of the atoms' spin on two Si, one O and one N, it has 3 Si at 2.11 to 2.21 Å, where N had 3 Si at 1.72 Å, and lies 1.0 Å off the site, and one O atom has moved 0.8 Å away from the defect's site. One pair of parabolas doesn't describe so long a move, so the phonons' energy, the Huang–Rhys factor and the barrier can't be trusted. The hole is taken from its band's edge, though by this method it first traps itself in this crystal, by 0.26 eV, which would lower the zero-phonon line by as much. In our tests in GaN, this method's emission peaks were 0.15 to 0.9 eV too low.", "At a charge of −3 the last electron lies on the host, is repelled by the defect, and is bound by less than the conduction-band bottom moves from r²SCAN to HSE06, so that charge isn't counted. Whether a charge more negative than −2 is stable isn't known, since that turns on an energy that this method can't give.", "These numbers aren't settled, and are only for information. With the Fermi level at the valence-band top, the formation energy came out at 20.17 eV at a charge of −3 and 27.41 eV at −4. Counted from the valence-band top, the runs put the level (−2/−3) at 6.41 eV.", "N₂ and O₂ are taken as no richer than at 1000 K and 1 bar, and all else is at 0 K. The supercell's shape and volume were held, and the strain around this P reaches its images, so the formation energies may be too high or too low.", "The size correction reaches 1.6 eV in the first supercell, so the energy at a charge of +2 is less sure. At a charge of −2 and −3 it has moved so far that it is really an interstitial beside a vacancy. An electron that might trap itself beside it wasn't sought. Only the nearest neighbours are listed, so longer bonds may be left out. HSE06 often makes so wide a gap too narrow, by a few tenths of an eV or, in the widest, by over 2 eV, so levels may lie further from one edge or both than is given, and one just inside the true gap may be missed. The edges' error also passes into the formation energies of charged states, and of those with a shallow or localised carrier.", "The functionals r²SCAN, HSE06 and DD-RSH-CAM agree that this defect can turn positive (a donor level) or negative (an acceptor level), but not on its charges: in r²SCAN and HSE06 it is stable at a charge of +1, 0 and −2; in DD-RSH-CAM at +2, +1, 0 and −2. A level counts here however deep it is, and needn't dope the crystal. Further charges may be stable in each. Of the levels that can be compared, (+1/0) differs most: r²SCAN, HSE06 and DD-RSH-CAM put it 14%, 12% and 23% of the way up their gaps, and differ by 11% of the gap. These results aren't independent: each hybrid starts from r²SCAN's structures and spins and tries no other charge, and r²SCAN takes HSE06's band edges."]}, "run_times": {"this_property": ["Our DFT code, r²SCAN single point (10 atoms, 72 k-points): 4 s on 4 vCPUs (AMD EPYC).", "Our DFT code, HSE06 single point with band energies (10 atoms, 60 k-points, bands at 2 k-points): 28 s on 16 vCPUs (AMD EPYC).", "Our DFT code, r²SCAN single point with band energies (10 atoms, 180 k-points, bands at 4 k-points): 5 s on 4 vCPUs (AMD EPYC).", "Our DFT code, r²SCAN DFPT Γ-point phonons, permittivity and Born charges with their ground state (10 atoms, 72 k-points, further k-points of its own for the field's response): 14 s on 16 vCPUs (AMD EPYC).", "pydefect, finite-size charge corrections, 48 runs: 1 to 3 s each on 4 vCPUs (AMD EPYC), summing to 96 s.", "Its runs, timed or not, include those on the perfect crystal, and any on an element, but not those behind its hull of competing phases."]}}